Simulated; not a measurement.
{"formula": "Li4CdAl3", "space_group": "P-4m2", "property": "electric field gradients and quadrupole couplings", "method": {"name": "r²SCAN", "program": "dft", "known_error": "In our tests on 74 crystals, 83 quadrupole couplings of various elements lay typically 10% from the measured ones, and within 25% four times in five, though small ones can be far off."}, "notes": ["The gradients are for atoms at rest. Vzz is the tensor's principal value of largest size. A coupling is the size of eQVzz/h, for the isotope's tabulated quadrupole moment Q (Stone, IAEA, INDC(NDS)-0833, 2021). A site's number counts its element's sites in the structure's order."], "caution": "Some of these results are doubtful; see the notes after them.", "values": {"sites": {"Li1": {"Vzz_1e21_V_per_m2": 0.02}, "Li2": {"Vzz_1e21_V_per_m2": -0.01}, "Li3": {"Vzz_1e21_V_per_m2": -0.02}, "Cd": {"Vzz_1e21_V_per_m2": -1.08, "asymmetry": 0.0}, "Al1": {"Vzz_1e21_V_per_m2": 0.05, "asymmetry": 0.0, "Vzz_axis": "along c", "isotope": "27Al", "quadrupole_coupling_size_MHz": 0.193, "highest_NQR_line_MHz": 0.058}, "Al2": {"Vzz_1e21_V_per_m2": -0.06, "asymmetry": 0.55, "Vzz_axis": "along c", "isotope": "27Al", "quadrupole_coupling_size_MHz": 0.204, "highest_NQR_line_MHz": 0.058}}}, "structure": {"cell": {"a": 4.502, "c": 6.453}, "sites": [["Li", "1a", 0, 0, 0], ["Li", "1c", 0.5, 0.5, 0.5], ["Li", "2g", 0, 0.5, 0.251], ["Cd", "1b", 0.5, 0.5, 0], ["Al", "1d", 0, 0, 0.5], ["Al", "2g", 0, 0.5, 0.7446]], "relaxed_in": "r²SCAN", "starting_structure": "a calculated one from the Open Quantum Materials Database"}, "ground_state": {"method": "r²SCAN", "program": "dft", "energy_above_hull_meV_per_atom": 0, "magnetic_order": "none"}, "notes_on_the_results": {"notes": ["At Al1, a coarser mesh of k-points changes the gradient by 10%.", "At Al2, a coarser mesh of k-points changes the gradient by 19%.", "By Löwdin's projections, Al1's p orbital along the axis of Vzz holds 0.90 electrons, and the two across it 0.89 each on average; Al2's p orbital along the axis of Vzz holds 1.03 electrons, and the two across it 1.02 each on average. These counts move charge from anions to cations, so they compare only between sites with like neighbours, and to about 0.03 electron. In our tests an imbalance of under 0.2 electron followed the gradient poorly.", "At Li1, Li2, Li3 and Cd, a coarser mesh of k-points may change the gradient by up to a quarter, or by 0.04 × 10²¹ V/m² where it is small.", "At Li1 the asymmetry comes out as 0.00, and 7Li's coupling and highest NQR line as 0.021 and 0.011 MHz. Only Vzz is given as a value, and it shows only that the gradient is near zero, since in a metal so small a one may be mostly the k-mesh's noise.", "At Li2 the asymmetry comes out as 0.00, and 7Li's coupling and highest NQR line as 0.01 and 0.005 MHz. Only Vzz is given as a value, and it shows only that the gradient is near zero, since in a metal so small a one may be mostly the k-mesh's noise.", "At Li3 the asymmetry comes out as 0.21, and 7Li's coupling and highest NQR line as 0.018 and 0.009 MHz. Only Vzz is given as a value, and it shows only that the gradient is near zero, since in a metal so small a one may be mostly the k-mesh's noise."]}, "run_times": {"this_property": ["r²SCAN single point with electric field gradients (8 atoms, 2,916 k-points): 13 s on 16 vCPUs (Intel Xeon).", "r²SCAN single point with electric field gradients (8 atoms, 1,372 k-points): 31 s on 4 vCPUs (Intel Xeon).", "r²SCAN single point (8 atoms, 640 k-points): 21 s on 4 vCPUs (Intel Xeon).", "Together these used 6.9 vCPU-minutes."]}}